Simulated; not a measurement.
{"formula": "GaMo4Se8", "space_group": "F-43m", "property": "lattice thermal conductivity", "of": {"temperature_K": 300}, "method": {"name": "harmonic phonons by finite displacements in r²SCAN", "program": "Our DFT code for the forces and phonopy 4.13 for the interpolation, with our own scripts for the force constants and sums", "known_error": "In our tests of r²SCAN, 11 of 136 crystals with a measured structure had an imaginary mode, and in 7 crystals whose lowest mode was at 20i to 73i cm⁻¹, VASP's lay within 9 cm⁻¹ of it."}, "notes": ["Those differ slightly, which adds to the error of any difference between the runs, and can by itself fail a check.", "Its magnetic state has less symmetry than its space group, as has any distortion that comes with it, which can split modes, and where it makes two kinds of one named point, the softer is listed.", "The remaining notes are on the crystal's structure and ground state.", "r²SCAN can choose the wrong magnetic order, or give one to a crystal that really has none."], "caution": "Some of these results are doubtful; see the notes after them.", "values": {"conductivity_W_per_m_K": null}, "structure": {"cell": {"a": 10.252}, "sites": [["Ga", "4a", 0, 0, 0], ["Mo", "16e", 0.4007, 0.4007, 0.4007], ["Se", "16e", 0.1361, 0.1361, 0.1361], ["Se", "16e", 0.6352, 0.6352, 0.6352]], "relaxed_in": "r²SCAN", "starting_structure": "a measured one from the Crystallography Open Database"}, "ground_state": {"method": "r²SCAN", "program": "our DFT code", "energy_above_hull_meV_per_atom": 15, "magnetic_order": "ferromagnetic", "kind_of_order_is_decided_in_this_method": false}, "notes_on_the_results": {"notes": ["No conductivity was calculated, since the Boltzmann equation needs every phonon to be real.", "There are imaginary modes at 5 of the 5 wavevectors that were calculated. The lowest calculated mode is 127i cm⁻¹ at X. It has 57% of its kinetic energy on Mo and 42% on Se. So the crystal would distort at 0 K, unless zero-point motion prevents it. Heat can make such a structure stable, which harmonic phonons can't show.", "The remaining notes are on the crystal's structure and ground state.", "The magnetic order is undecided, since the lowest states are too close to rank with confidence.", "A distortion to a lower symmetry strains the crystal by up to 0.9% and shifts atoms by up to 0.05 Å, which is averaged out in the structure that is given.", "In r²SCAN, a gap as narrow as this crystal's is often half the real one, or less."]}, "run_times": {"this_property": ["Our DFT code, r²SCAN single point, 106 runs (spin-polarised): from 35 s (13 atoms, 6×6×6 k-mesh) to 4.0 min (26 atoms, 108 k-points) on 16 vCPUs (AMD EPYC), summing to 4.3 h.", "Our DFT code, PBEsol+U single point, 8 runs (13 atoms, spin-polarised): from 8 s (16 k-points, light settings) to 28 s (48 k-points) on 4 vCPUs (AMD EPYC), summing to 1.9 min.", "Our DFT code, PBEsol+U search for the lowest filling of the orbitals, 2 runs (13 atoms, 2×2×2 k-mesh, spin-polarised, light settings): 9 s to 2.5 min each on 4 vCPUs (AMD EPYC).", "Our DFT code, PBEsol+U relaxation (13 atoms, 4×4×4 k-mesh, spin-polarised, 10 steps): 48 s on 16 vCPUs (AMD EPYC).", "Our DFT code, PBEsol+U relaxation (13 atoms, 5×5×5 k-mesh, spin-polarised, 4 steps): 92 s on 16 vCPUs (AMD EPYC).", "Our DFT code, PBEsol+U single point (13 atoms, 300 k-points, spin-polarised): 62 s on 16 vCPUs (AMD EPYC).", "Our DFT code, PBEsol+U single point with band energies, 2 runs (13 atoms, 300 k-points, spin-polarised): 32 s (bands at 16 k-points) and 64 s (bands at 153 k-points) on 16 vCPUs (AMD EPYC).", "phonopy, phonon spectrum and thermal properties from given force constants (13 atoms): 2 s on 4 vCPUs (Intel Xeon).", "phonopy, phonon density of states from given force constants (13 atoms): 2 s on 4 vCPUs (Intel Xeon).", "Together these used 71 vCPU-hours."]}}